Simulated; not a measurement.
{"formula": "Eu3As2S8", "space_group": "R-3c", "property": "relaxed structure and formation energy", "method": {"name": "r²SCAN+rVV10", "program": "dft", "known_error": "On compounds with a large volume per atom in our tests, it missed measured formation enthalpies by 0.06 eV per atom and volumes by 1.7% on average. Its competing phases and elements may have used any of our builds. Put on one zero, their energies agreed within 0.13 meV per atom in nine of ten, but about one magnetic run in fifty ended in another state."}, "notes": ["A learned potential took the relaxation's first steps, and DFT finished it. No distortion of lower symmetry was looked for, except any that an order of spins or orbitals brings, so the crystal may be unstable against one.", "The hull is built from a list of measured and predicted phases of these elements, in the same method. Most of those were relaxed by a learned potential and then loosely by DFT, which in a few left the potential's cell as it was.", "A label such as S1 counts that element's sites, in the structure's order.", "Our list of phases has no other structure of this formula, so none was compared.", "r²SCAN can make the volume of a compound of divalent Eu 5% too small.", "r²SCAN+rVV10 can choose the wrong magnetic order, or give one to a crystal that really has none."], "caution": "Some of these results are doubtful; see the notes after them.", "structure": {"cell": {"a": 9.078, "c": 27.301}, "sites": [["Eu", "18e", 0.3216, 0, 0.25], ["As", "12c", 0, 0, 0.1599], ["S", "12c", 0, 0, 0.0788], ["S", "36f", 0.0369, 0.2435, 0.6858]], "relaxed_in": "r²SCAN+rVV10", "before_relaxation": {"source": "a measured one from the Crystallography Open Database", "space_group": "R-3c", "cell": {"a": 9.254, "c": 27.698}, "sites": [["Eu", "18e", 0.3211, 0, 0.25], ["As", "12c", 0, 0, 0.1595], ["S", "12c", 0, 0, 0.0806], ["S", "36f", 0.0369, 0.2372, 0.6849]]}}, "values": {"formation_energy_eV_per_atom": -1.237, "energy_above_hull_meV_per_atom": 39, "cohesive_energy_eV_per_atom": 4.15, "band_gap_eV": 0.29, "gap_is_direct": true, "least_direct_gap_eV": 0.29, "density_g_per_cm3": 4.41, "volume_Å3_per_atom": 24.98, "magnetic_order": "antiferromagnetic", "kind_of_order_is_decided_in_this_method": false, "net_moment_μB_per_formula_unit": 0.0, "dimensions_of_bonding": 3, "is_polar": false, "nearest_neighbours_Å": {"As–S": 2.18, "Eu–S": 2.9}, "neighbours": {"Eu": "8 S at 2.90 to 3.37 Å", "As": "4 S (3 at 2.18 and 1 at 2.21 Å) [AsS₄ tetrahedron]", "S1": "1 As at 2.21 Å and 3 Eu at 3.08 Å", "S2": "1 As at 2.18 Å and 3 Eu (1 at 2.90, 1 at 3.01 and 1 at 3.37 Å)"}, "shortest_distances_of_other_pairs_Å": {"Eu–As": 3.72}, "lowest_mixture_of_other_formulas": [{"formula": "Eu3S4", "space_group": "I-43d", "share_of_atoms": 0.538, "formation_energy_eV_per_atom": -2.247, "structure_is_from": "the Materials Project"}, {"formula": "As2S3", "space_group": "P2_1/c", "share_of_atoms": 0.385, "formation_energy_eV_per_atom": -0.172, "structure_is_from": "the Materials Project"}, {"formula": "S", "share_of_atoms": 0.077}], "energy_above_that_mixture_meV_per_atom": 39}, "measured": ["Measured at an unlisted temperature: a = 9.254 Å and c = 27.698 Å (Bera et al., Inorganic Chemistry, 2007; COD 4339535). The relaxed volume is 5.2% smaller. In the measured cell, the relaxed fractional coordinates put every atom within 0.07 Å of its measured place.", "Measured: volume 26.34 Å³/atom (293 K, diffraction)."], "notes_on_the_results": {"notes": ["Its volume ends 5% smaller than in the measured structure from which it began, which is beyond the usual error.", "Through its 8 S, Eu shares edges with 4 Eu and 4 As, and corners with 8 Eu. Through its 4 S, As shares edges with 6 Eu.", "The formation energy is relative to distorted bcc Eu (antiferromagnetic in r²SCAN+rVV10), grey As and orthorhombic S₈.", "The relaxed crystal is itself among the listed phases, one from the Materials Project, and the Materials Project or the COD lists a sample in its space group.", "The magnetic order is undecided, since the lowest states are too close to rank with confidence.", "The gap depends on the order: in r²SCAN+rVV10 and on the same k-points, another state, with a net moment of 7.0 μB per formula unit, has a gap that is 0.07 eV narrower.", "The band gap is direct, at a point near k = (0.01, 0.48, 0.01). The valence bands are as high at Γ, to within 0.01 eV. r²SCAN puts europium's filled 4f states too high, so the real gap may be much wider than r²SCAN's. Here k is in the reciprocal axes of the conventional cell."]}, "run_times": {"relaxation_and_ground_state": ["r²SCAN+rVV10 single point (26 atoms, 16 k-points, spin-polarised): 32 s on 4 vCPUs (AMD EPYC).", "r²SCAN+rVV10 single point, 19 runs (spin-polarised): from 10 s (26 atoms, 25 k-points, light settings) to 56 s (26 atoms, 4×4×4 k-mesh) on 16 vCPUs (AMD EPYC), summing to 8.2 min.", "r²SCAN+rVV10 relaxation (26 atoms, 50 k-points, spin-polarised, 6 steps): 35 s on 16 vCPUs (AMD EPYC).", "r²SCAN+rVV10 single point with band energies, 3 runs (26 atoms, 4×4×4 k-mesh, spin-polarised): from 70 s (bands at 23 k-points) to 78 s (bands at 29 k-points) on 16 vCPUs (AMD EPYC), summing to 3.8 min.", "Together these used 3.4 vCPU-hours."]}}